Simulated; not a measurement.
{"formula": "LaCu4", "space_group": "I-4m2", "property": "plasma frequency and Fermi velocity", "method": {"name": "r²SCAN", "program": "The DFT code and BoltzTraP2 26.3.1", "known_error": "In our tests on 28 metals, its plasma frequencies missed the measured ones by 13% in the median and were mostly too high, most of all in the magnets Fe and FeSn, at 1.7 and 2.6 times the measured."}, "notes": ["BoltzTraP2 interpolated the bands from 1352 irreducible k-points. The sums over the Fermi surface are at 300 K, without spin–orbit coupling. The plasma frequency is Drude's, unscreened. All electrons are taken to have one mean free path λ, which isn't calculated. Correlations that make electrons heavier are left out."], "values": {"plasma_frequency_eV": 1.84, "rms_fermi_velocity_1e5_m_per_s": 2.29, "resistivity_times_mean_free_path_1e-16_ohm_m2": 35.7, "lowest_plasma_frequency_eV": 1.82, "highest_plasma_frequency_eV": 1.88, "resistivity_times_mean_free_path_along_best_axis_1e-16_ohm_m2": 32.9, "resistivity_times_mean_free_path_along_worst_axis_1e-16_ohm_m2": 37.3}, "structure": {"cell": {"a": 8.851, "c": 19.038}, "sites": [["La", "2a", 0, 0, 0], ["La", "4e", 0, 0, 0.2061], ["La", "4f", 0, 0.5, 0.0508], ["La", "8i", 0.2449, 0, 0.3742], ["Cu", "8g", 0.2461, 0.2461, 0], ["Cu", "8h", 0.2444, 0.7444, 0.25], ["Cu", "8i", 0.156, 0, 0.5411], ["Cu", "8i", 0.2577, 0, 0.6692], ["Cu", "8i", 0.2813, 0, 0.0814], ["Cu", "8i", 0.3433, 0, 0.2103], ["Cu", "8i", 0.3573, 0, 0.794], ["Cu", "16j", 0.1633, 0.2367, 0.1214]], "relaxed_in": "r²SCAN", "starting_structure": "a measured one from the Crystallography Open Database"}, "ground_state": {"method": "r²SCAN", "program": "dft", "energy_above_hull_meV_per_atom": 8, "magnetic_order": "none"}, "notes_on_the_results": {"notes": ["The plasma frequency is 1.82 eV in the ab plane and 1.88 along c, with a root mean square of 1.84. On their own k-mesh, these sums have 0.41 states per eV and atom at the Fermi level.", "The resistivity times λ is 37.3 × 10⁻¹⁶ Ω m² in the ab plane and 32.9 along c, with a harmonic mean of 35.7."]}, "run_times": {"this_property": ["r²SCAN single point with band energies, 2 runs (45 atoms, 75 k-points): 3.4 min (bands at 20 k-points) and 5.4 min (bands at 38 k-points) on 4 vCPUs (Intel Xeon 6975P-C).", "r²SCAN single point with band energies, 16 runs (45 atoms, 75 k-points): from 1.9 min (bands at 89 k-points) to 6.9 min (bands at 193 k-points) on 16 vCPUs, summing to 84 min.", "r²SCAN single point with band energies, 6 runs (45 atoms, 75 k-points): from 11 s (bands at 176 k-points) to 12 s (bands at 160 k-points) on one H100 GPU, summing to 67 s.", "BoltzTraP2, band interpolation and Boltzmann transport, 6 runs (45 atoms, 14 bands): from 3 s (20 irreducible k-points) to 16 s (1,352 irreducible k-points) on 4 vCPUs (Intel Xeon), summing to 34 s.", "Together these used 23 vCPU-hours and 67 s of an H100."]}}